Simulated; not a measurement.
{"formula": "YZrNi2", "space_group": "P2_1/m", "property": "Bader charges", "method": {"name": "r²SCAN, with Bader's analysis of the density", "program": "our DFT code", "known_error": "In our tests on over 100 crystals, our DFT code's and VASP's mean charges of an element differed by 0.01 e in the median, and by about 0.3 e at most, in perchlorates, where our DFT code's match a calculation with all the electrons."}, "notes": ["A Bader charge is not an oxidation state: in a salt it's usually smaller, and in an alloy it also counts how the atoms share the space.", "Our own script averages the atoms' charges, and gives any maximum of the density on a bond between two like atoms of a non-metal or metalloid to those atoms.", "Electrons between the atoms, as in an electride, count as an atom's unless the density has a maximum there."], "values": {"mean_charges_e": {"Y": 1.52, "Zr": 1.35, "Ni": -1.43}, "mean_basin_volumes_Å3": {"Y": 16.4, "Zr": 15.5, "Ni": 20.5}}, "structure": {"cell": {"a": 5.126, "b": 4.277, "c": 7.016, "beta": 108.77}, "sites": [["Y", "2e", 0.2255, 0.25, 0.4269], ["Zr", "2e", 0.2173, 0.25, 0.9366], ["Ni", "2e", 0.6521, 0.25, 0.2483], ["Ni", "2e", 0.6593, 0.25, 0.8245]], "relaxed_in": "r²SCAN", "starting_structure": "a calculated one from the Alexandria database"}, "ground_state": {"method": "r²SCAN", "program": "our DFT code", "energy_above_hull_meV_per_atom": 7, "magnetic_order": "none"}, "run_times": {"this_property": ["Our DFT code, r²SCAN single point with Bader charges (8 atoms, 576 k-points): 15 s on 16 vCPUs (AMD EPYC)."]}}